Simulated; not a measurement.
{"formula": "AlN", "space_group": "Fm-3m", "property": "point defect", "of": {"defect": "N on Al's site"}, "method": {"name": "r²SCAN supercell at one k-point, searched from several starting structures in PBEsol, corrected for its size, and set against HSE06's band edges", "program": "VASP 6.6.1, with our DFT code for the band edges and the permittivity, and pydefect 0.10.1 for the correction", "known_error": "This sort of defect wasn't checked systematically, but donors' levels deeper than 0.1 eV were 0.4 eV from measured ones on average, and anion vacancies' 0.6 eV; formation energies were 0.5 eV off for Schottky and Frenkel pairs, nearly all in halides, and a like calculation of neutral oxygen vacancies was 0.8 eV off."}, "notes": ["Aligned by the mean electrostatic potential, HSE06's valence-band top lies 0.67 eV below r²SCAN's, and its conduction-band bottom 0.14 eV below r²SCAN's, whose gap is 5.53 eV with the supercell's settings. Unless it is said below, a deep level stays put while those edges move, so its depth changes by that edge's shift.", "The remaining notes are on the crystal's structure and ground state.", "A real form can lie above another if it is made at high pressure or temperature. DFT can also misrank two forms, as r²SCAN puts rutile above anatase, and hcp Co above bcc.", "The gap in r²SCAN is typically 20 to 30% too narrow, by our tests."], "caution": "The crystal's structure or ground state is in some doubt; see the notes after the results.", "structure": {"cell": {"a": 4.038}, "sites": [["Al", "4a", 0, 0, 0], ["N", "4b", 0.5, 0.5, 0.5]], "relaxed_in": "r²SCAN", "starting_structure": "a calculated one from the Materials Project"}, "values": {"host_band_gap_eV": 6.06, "stable_charges": [2, 1, 0, -2, -3, -4], "transition_levels": [{"charges": "+2/+1", "above_valence_band_eV": 0.73, "below_conduction_band_eV": 5.33}, {"charges": "+1/0", "above_valence_band_eV": 1.29, "below_conduction_band_eV": 4.76}, {"charges": "0/-2", "above_valence_band_eV": 1.79, "below_conduction_band_eV": 4.26}, {"charges": "-2/-3", "above_valence_band_eV": 3.02, "below_conduction_band_eV": 3.04}, {"charges": "-3/-4", "above_valence_band_eV": 4.26, "below_conduction_band_eV": 1.8}], "formation_energy_with_fermi_level_at_valence_band_top_eV": {"+2": 7.07, "+1": 7.79, "0": 9.09, "-1": 11.29, "-2": 12.68, "-3": 15.69, "-4": 19.95}, "formation_energy_with_fermi_level_in_mid_gap_eV": 6.6, "growth_for_these_energies": {"favours_the_defect": "most", "chemical_potentials_from_elements_at_0_K_eV": {"N": -1.03, "Al": -1.89}, "in_equilibrium_with": ["N₂ gas at 1000 K and 1 bar"]}, "opposite_growth": {"chemical_potentials_from_elements_at_0_K_eV": {"N": -2.92, "Al": 0.0}, "in_equilibrium_with": ["elemental Al"], "adds_to_formation_energy_eV": 3.79}, "unpaired_electrons": {"+2": 0, "+1": 1, "0": 0, "-2": 0, "-3": 1, "-4": 0}, "capture_of_a_carrier": {"charge_before": -2, "captures": "electron", "zero_phonon_line_eV": 3.04, "relaxation_energy_eV": 1.08, "mean_phonon_energy_meV": 142, "huang_rhys_factor": 7.6, "classical_barrier_to_nonradiative_capture_eV": 0.9, "emission_peak_if_radiative_eV": 1.97, "emission_width_at_300_K_eV": 0.92}}, "ground_state": {"method": "r²SCAN", "program": "our DFT code", "energy_above_hull_meV_per_atom": 169, "magnetic_order": "none"}, "notes_on_the_results": {"notes": ["Charges from +2 to −4 were calculated, in a supercell of 78 atoms whose images lie 9.5 Å apart. There, at one mean-value k-point, away from Γ, VASP relaxed 27 defect structures with PBEsol, and then, with r²SCAN, the best at each charge that the defect held. A relaxation stops, often at its first step in the second functional, once it is predicted to gain under 4 meV more in the first or 8 meV in the second, and that gain is counted. One that runs out of steps may have up to 50 meV left. The size correction (after Kumagai and Oba) uses a static permittivity of 17.9.", "The level (0/−2) takes more than one electron at once (negative U), and there the charge −1 lies 0.41 eV higher.", "At a charge of +2, it has 3 N at 1.36 Å, where Al had 6 N at 2.02 Å (of which 3 N are now 2.74 Å away), and lies 0.8 Å off the site. At a charge of +1, with one unpaired electron and 50% of the atoms' spin on one N, it has 3 N at 1.43 Å, where Al had 6 N at 2.02 Å (of which 3 N are now 2.65 Å away), and lies 0.7 Å off the site. At a charge of 0, it has 3 N at 1.55 Å, where Al had 6 N at 2.02 Å (of which 3 N are now 2.55 Å away), and lies 0.6 Å off the site. At a charge of −2, it has 1 N at 1.23 Å, where Al had 6 N at 2.02 Å (of which 5 N are now 2.65 to 4.12 Å away), and lies 2.0 Å off the site. At a charge of −3, with one unpaired electron and 80% of the atoms' spin on two N, it has 1 N at 1.32 Å, where Al had 6 N at 2.02 Å (of which 5 N are now 2.83 to 4.36 Å away), and lies 2.3 Å off the site, and one N atom has moved 0.7 Å off its site.", "At a charge of −2 the defect can capture an electron from the conduction-band bottom, which frees 3.04 eV. The atoms then move, by 1.4 amu^½ Å in mass-weighted distance, and give 1.08 eV to phonons, so the emission peaks at 1.97 eV. Of that relaxation, 0.31 eV is the correction for the cell's size, mostly for the ions' polarisation beyond it. The motion and its forces are only those within the cell. By the forces that set off that motion, the phonons' mean energy is 142 meV, and so the Huang–Rhys factor is 7.6. That makes the band 0.92 eV wide at half its height in the cold, and 0.92 eV at 300 K. The two states' parabolas cross 0.90 eV up, which is the classical barrier to capture without light. Any error in HSE06's gap passes into these energies. Stiff modes rule the phonons' mean energy, so the Huang–Rhys factor is a lower bound. In our tests in GaN, this method's emission peaks were 0.15 to 0.9 eV too low.", "N₂ is taken as no richer than at 1000 K and 1 bar, and all else is at 0 K. With the Fermi level less than 1.07 eV below the conduction-band bottom its energy is below zero, so it would form until it had pushed the Fermi level back.", "The size correction reaches 2.8 eV, so the energy at a charge of −3 and −4 is less sure. Its structure at a charge of −4 isn't described here, and may differ by bonds that are broken or made. At a charge of −2 and −3 it has moved so far that it is really an interstitial beside a vacancy. Only the nearest neighbours are listed, so longer bonds may be left out. HSE06 often makes so wide a gap too narrow, by a few tenths of an eV or, in the widest, by over 2 eV, so levels may lie further from one edge or both than is given, and one just inside the true gap may be missed. The edges' error also passes into the formation energies of charged states, and of those with a shallow or localised carrier.", "The remaining notes are on the crystal's structure and ground state.", "The crystal lies 169 meV per atom above another structure of this formula, a measured one (COD 9008860) in space group P6_3mc."]}, "run_times": {"this_property": ["Our DFT code, r²SCAN single point (2 atoms, 8×8×8 k-mesh): 4 s on 4 vCPUs (Intel Xeon).", "Our DFT code, HSE06 single point with band energies (2 atoms, 7×7×7 k-mesh, bands at 1 k-point): 4 s on 16 vCPUs (AMD EPYC).", "Our DFT code, r²SCAN single point with band energies (2 atoms, 10×10×10 k-mesh, bands at 4 k-points): 2 s on 4 vCPUs (AMD EPYC).", "Our DFT code, r²SCAN DFPT Γ-point phonons, permittivity and Born charges with their ground state (2 atoms, 8×8×8 k-mesh, further k-points of its own for the field's response): 5 s on 4 vCPUs (AMD EPYC).", "pydefect, finite-size charge corrections, 30 runs: 2 to 3 s each on 4 vCPUs, summing to 80 s.", "Its runs, timed or not, include those on the perfect crystal, and any on an element, but not those behind its hull of competing phases."]}}